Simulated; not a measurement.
{"formula": "BaAl(BO3)F2", "space_group": "P-62c", "property": "doping limits", "method": {"name": "r²SCAN supercells of the charged native defects, at one k-point, corrected for their size, and set against HSE06's band edges", "program": "VASP 6.6.1, with our DFT code for the band edges and the permittivity, and pydefect 0.10.1 for the correction", "known_error": "Where two crystals' limits differed by 0.75 eV or more, the one with the lower value had reached the higher measured carrier density in 26 of 26 p-type pairs, mostly against three oxides, and 36 of 47 n-type ones, and in wide gaps the limits can be too hopeful by 0.7 eV or more."}, "notes": ["A limit is the Fermi level at which the first of these native defects costs nothing, and says nothing of whether a dopant dissolves or is shallow. The growth may be as rich in F as the element is at 0 K, and isn't limited by the hot gas.", "The remaining notes are on the crystal's structure and ground state.", "The gap in r²SCAN is typically 20 to 30% too narrow, by our tests."], "caution": "Some of these results are doubtful; see the notes after them.", "structure": {"cell": {"a": 4.887, "c": 9.373}, "sites": [["Ba", "2a", 0, 0, 0], ["Al", "2c", "1/3", "2/3", 0.25], ["B", "2d", "2/3", "1/3", 0.25], ["O", "6h", 0.3829, 0.0555, 0.25], ["F", "4f", "1/3", "2/3", 0.0538]], "relaxed_in": "r²SCAN", "starting_structure": "a measured one from the Crystallography Open Database"}, "values": {"host_band_gap_eV": 8.3, "p_type_limit_above_valence_band_eV": 2.2, "n_type_limit_below_conduction_band_eV": 1.9, "growth_for_these_limits": "the best for each doping", "are_only_lower_bounds": true}, "ground_state": {"method": "r²SCAN", "program": "our DFT code", "energy_above_hull_meV_per_atom": 0, "magnetic_order": "none"}, "notes_on_the_results": {"notes": ["The limits are from vacancies of Ba, Al, B, O and F; the vacancy of a whole BO₃ ion; interstitial Ba, Al, B, O and F; the antisites F on O, F on Ba, F on Al, F on B, O on Ba, O on Al, O on B, Ba on F, Ba on O, Al on F, Al on O, Al on Ba, B on F, B on O and O on F. Net charges are in brackets, with any spin. With its electrons paired, each is taken at its usual charges, or, if it has none, at growing charges of both signs, up to one that is too great for it, and beyond 4 only as far as its ions' full charges lead. Unpaired electrons are tried where one of those states has a level for them. A listed state needn't be the defect's stable one anywhere in the gap, and at a high charge may include carriers that the host traps beside it. No molecular ion was calculated as an interstitial. The supercell has 64 atoms, and its images lie 9.8 Å apart. There, at one mean-value k-point, away from Γ, VASP relaxed 173 defect structures with PBEsol, and then, with r²SCAN, each defect's best at each charge that it held. A relaxation stops, often at its first step in the second functional, once it is predicted to gain under 4 meV more in the first or 8 meV in the second, and that gain is counted. One that runs out of steps may have up to 50 meV left. The size correction (after Kumagai and Oba) uses a static permittivity of 8.7 to 9.3 by axis.", "Aligned by the mean electrostatic potential, HSE06's valence-band top lies 0.91 eV below r²SCAN's, and its conduction-band bottom 0.21 eV above r²SCAN's, whose gap is 7.18 eV with the supercell's settings. The chemical potentials are bounded by the crystal's competing phases, calculated in our DFT code with r²SCAN at 0 K, and by O₂ at 1000 K and 1 bar, with free energies from CODATA and the NIST-JANAF tables. Any lower form of its own formula is ignored.", "p-type limit: 2.20 eV, counted from the valence-band top into the gap. With the Fermi level there, the F vacancy (+) costs nothing. This is in the growth that favours p-type doping most, with chemical potentials, counted from the elements at 0 K, of −6.61 eV for Ba, −6.79 eV for Al, −4.84 eV for B, −1.10 eV for O and −3.03 eV for F, in equilibrium with O₂ gas at 1000 K and 1 bar, solid Al₆(BO₃)₅F₃ from the Materials Project, solid Ba₃Al₂F₁₂ from the Materials Project and solid BaB₄O₇ from the Materials Project.", "In that growth, with the Fermi level at the valence-band top, the formation energies, in the order in which the donors would pin it, are −2.20 eV for the F vacancy (+), −1.54 eV for F on O (+), −3.97 eV for the BO₃ vacancy (3+), −2.47 eV for the O vacancy (2+), −4.48 eV for Al on F (4+), −3.04 eV for interstitial B (3+), −1.62 eV for Ba on F (3+), −1.59 eV for interstitial Al (3+), −1.32 eV for Al on O (5+), 0.64 eV for Al on F (3+, spin 1/2), 0.46 eV for the BO₃ vacancy (2+, spin 1/2), 1.22 eV for B on F (3+, spin 1/2), 1.88 eV for Al on O (4+, spin 1/2), 2.07 eV for B on O (4+, spin 1/2), 1.18 eV for Al on Ba (2+, spin 1/2), 0.91 eV for Al on Ba (+), 1.88 eV for interstitial Ba (2+), 3.00 eV for B on O (3+), 3.25 eV for Al on O (3+), 2.76 eV for interstitial Al (2+, spin 1/2), 3.23 eV for B on F (2+), 4.94 eV for F on B (3+, spin 1/2), 1.77 eV for the O vacancy (+, spin 1/2), 3.82 eV for Al on F (2+), 4.41 eV for Ba on F (2+, spin 1/2), 5.38 eV for F on B (2+), 3.33 eV for interstitial F (+), 6.77 eV for B on O (2+, spin 1/2), 8.10 eV for Al on O (2+, spin 1/2), 4.57 eV for O on B (+), 5.89 eV for F on B (+, spin 1/2), 6.46 eV for O on Al (+, spin 1), 7.70 eV for interstitial Ba (+, spin 1/2), 7.79 eV for B on F (+, spin 1/2), 9.52 eV for B on O (+), 9.60 eV for Al on F (+, spin 1/2), 10.69 eV for Ba on F (+) and 12.76 eV for Al on O (+). Where a defect costs more at a greater charge, by these energies it never takes that charge with the Fermi level in the gap. For Ba on O (2+), Ba on O (4+), B on F (4+) and B on O (5+) there is only a rough estimate from PBEsol, by which each would pin the Fermi level later. Around the F vacancy (+), its nearest Al (at first 1.84 Å away) moves about 0.2 Å outwards.", "n-type limit: 1.90 eV, counted from the conduction-band bottom into the gap. With the Fermi level there, the Ba vacancy (2−) and O on F (−) cost nothing. This is in the growth that favours n-type doping most, with chemical potentials, counted from the elements at 0 K, of −2.63 eV for Ba, −1.63 eV for Al, −0.15 eV for B, −4.43 eV for O and −4.96 eV for F, in equilibrium with solid BaF₂ from the Materials Project, solid Al₂O₃ from the Materials Project and solid BaB₆ from the Materials Project.", "In that growth, with the Fermi level at the conduction-band bottom, the formation energies, in the order in which the acceptors would pin it, are −3.81 eV for the Ba vacancy (2−), −1.90 eV for O on F (−), −5.38 eV for the Al vacancy (3−), −3.74 eV for F on Ba (3−), −2.88 eV for the B vacancy (3−), −1.54 eV for interstitial O (2−), −0.51 eV for the Al vacancy (2−, spin 1/2), −0.67 eV for O on Al (4−, spin 1/2), −0.12 eV for interstitial F (−), −0.36 eV for B on O (3−), −0.31 eV for F on Al (3−, spin 1/2), −0.24 eV for B on F (3−, spin 1/2), −0.11 eV for O on Ba (3−, spin 1/2), −0.09 eV for B on F (4−), 0.09 eV for the F vacancy (−), 0.84 eV for O on B (4−, spin 1/2), 0.51 eV for B on F (2−, spin 1), 0.67 eV for B on O (2−, spin 1/2), 1.93 eV for O on Al (5−), 1.23 eV for O on Al (3−), 1.58 eV for F on B (3−, spin 1/2), 1.10 eV for the B vacancy (2−, spin 1/2), 1.62 eV for F on Ba (2−, spin 1/2), 2.91 eV for O on B (3−), 3.18 eV for O on Ba (2−), 4.91 eV for Al on F (3−, spin 1/2), 5.78 eV for Al on O (3−), 4.09 eV for F on Al (2−), 2.11 eV for interstitial O (−, spin 1/2), 4.78 eV for O on Al (2−, spin 1/2), 2.39 eV for B on O (−, spin 1), 5.22 eV for Al on F (2−), 5.44 eV for F on B (2−), 2.83 eV for B on F (−, spin 1/2), 5.84 eV for O on B (2−, spin 1/2), 6.45 eV for Al on O (2−, spin 1/2), 3.84 eV for the Ba vacancy (−, spin 1/2), 5.99 eV for Al on F (−, spin 1/2), 7.44 eV for F on Ba (−), 7.77 eV for Al on O (−), 8.10 eV for O on Ba (−, spin 1/2), 9.53 eV for F on Al (−, spin 1/2), 9.62 eV for F on B (−, spin 1/2), 9.91 eV for O on Al (−) and 10.38 eV for O on B (−). Where a defect costs more at a greater charge, by these energies it never takes that charge with the Fermi level in the gap. For F on Al (4−), F on B (4−), O on Ba (4−), a lower form of O on Al (5−), a lower form of O on B (3−), O on B (5−), Ba on F (−), Ba on F (3−), Ba on O (2−), Ba on O (4−), Al on F (4−) and Al on O (4−) there is only a rough estimate from PBEsol, by which each would pin the Fermi level later. Around the Ba vacancy (2−), its 6 nearest F (at first 2.87 Å away) move about 0.15 Å outwards, and its 6 nearest O (at first 2.93 Å away) move about 0.1 Å outwards.", "HSE06 often falls short in a gap this wide. DD-RSH-CAM, a hybrid whose exact exchange follows the crystal's screening in r²SCAN, puts the band edges 10.9 eV apart, by our DFT code and without spin–orbit coupling. In oxides that is often 0.5 eV or more too wide. With its edges in place of HSE06's, the same defects would give a p-type limit of 4.09 eV and an n-type limit of 2.66 eV. That can't be trusted across so large a difference, but the limits from HSE06 are probably too hopeful.", "F on Ba (+), F on Al (2+), F on Al (+), F on B (4+), O on Ba (2+), O on Ba (+), O on Al (3+), O on Al (2+), O on B (3+) and O on B (2+) are left out, since each doesn't hold that charge here, and takes electrons from the valence band or from distant atoms. Whether a defect holds a charge was tested only in PBEsol or r²SCAN, so a state that is left out might be held with the Fermi level between r²SCAN's band edge and HSE06's. A hole or an electron in a wide orbital that is made of a band's own states is taken to move with that band's edge from r²SCAN to HSE06. The formation energies above include that change, which is 0.91 eV for Al on Ba (2+, spin 1/2) and 0.91 eV for the Ba vacancy (−, spin 1/2).", "The remaining notes are on the crystal's structure and ground state.", "The crystal's relaxation began in space group P-6 with 16 atoms in the primitive cell, and ended within 0.03 Å of the higher symmetry of space group P-62c."]}, "run_times": {"this_property": ["Our DFT code, r²SCAN single point (16 atoms, 75 k-points): 14 s on 4 vCPUs (AMD EPYC).", "Our DFT code, HSE06 single point with band energies (16 atoms, 32 k-points, bands at 2 k-points): 30 s on 16 vCPUs (AMD EPYC).", "Our DFT code, r²SCAN single point with band energies (16 atoms, 108 k-points, bands at 4 k-points): 13 s on 4 vCPUs (AMD EPYC).", "Our DFT code, r²SCAN DFPT Γ-point phonons, permittivity and Born charges with their ground state (16 atoms, 75 k-points, further k-points of its own for the field's response): 26 s on 16 vCPUs (AMD EPYC).", "pydefect, finite-size charge corrections, 261 runs: 2 to 4 s each on 4 vCPUs, summing to 12 min.", "Our DFT code, r²SCAN DFPT permittivity and Born charges with their ground state (16 atoms, 75 k-points, further k-points of its own for the field's response): 13 s on 16 vCPUs (AMD EPYC).", "Our DFT code, RPA@r²SCAN dielectric matrix at one q-point with its ground state (16 atoms, 4 k-points, 809 empty bands, 150 eV screening cutoff): 9 s on 16 vCPUs (AMD EPYC).", "Our DFT code, DD-RSH-CAM single point (16 atoms, 32 k-points): 23 s on 16 vCPUs (AMD EPYC).", "Our DFT code, DD-RSH-CAM's screened stand-in single point with band energies (16 atoms, 32 k-points, bands at 2 k-points): 34 s on 16 vCPUs (AMD EPYC).", "Its runs, timed or not, include those on the perfect crystal, and any on an element, but not those behind its hull of competing phases."]}}